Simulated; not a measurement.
{"formula": "Rb2FeCrSe4", "space_group": "Fddd", "property": "band gap", "method": {"name": "HSE06, without phonons or spin–orbit coupling", "program": "dft", "known_error": "In our tests on 44 magnetic insulators of 3d metals, HSE06 missed the measured gap, mostly an edge of absorption, by 0.7 eV on average, and was usually too wide."}, "notes": ["HSE06's band edges were sought on its k-mesh, at points where the ground state's bands lie at or near their edges, and where its own levels pointed to a narrower gap. So a place that symmetry doesn't fix is usually taken from those bands, and is only rough.", "HSE06 can open a false gap in a magnetic chalcogenide, pnictide or intermetallic compound of V, Cr, Fe, Co or Ni that is really a metal, or make a real gap far too wide: in one of our tests three times the measured one.", "Coordinates of k are in the reciprocal axes of the conventional cell.", "The remaining notes are on the crystal's structure and ground state.", "r²SCAN's large moments can open a gap in a chalcogenide or pnictide of Fe, Co or Ni that is really a metal, as FeSe is, though a real gap may also be over twice as wide.", "r²SCAN+rVV10 can choose the wrong magnetic order, or give one to a crystal that really has none."], "structure": {"origin_choice": 2, "cell": {"a": 5.76, "b": 13.562, "c": 23.994}, "sites": [["Rb", "16g", 0.125, 0.125, 0.4456], ["Fe", "8a", 0.125, 0.125, 0.125], ["Cr", "8b", 0.125, 0.125, 0.625], ["Se", "32h", 0.1186, 0.2778, 0.93]], "relaxed_in": "r²SCAN+rVV10", "starting_structure": "a calculated one from the Alexandria database"}, "values": {"band_gap_eV": 1.61, "gap_type": "indirect", "valence_top_at": "near k = (0.33, 0, 0)", "conduction_bottom_at": "zone-boundary point k = (0, 1, 1)", "least_direct_gap_eV": 1.79, "least_direct_gap_at": "near k = (0.48, 0, 0.02)"}, "ground_state": {"method": "r²SCAN+rVV10", "program": "dft", "energy_above_hull_meV_per_atom": 44, "band_gap_eV": 0.6, "magnetic_order": "antiferromagnetic"}, "run_times": {"this_property": ["HSE06 single point with band energies (16 atoms, 24 k-points, bands at 2 k-points, spin-polarised): 60 s on 16 vCPUs (AMD EPYC)."]}}